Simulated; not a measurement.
{"formula": "AgAs15", "space_group": "P-1", "property": "spin–orbit splittings at the band edges", "method": {"name": "r²SCAN with spin–orbit coupling", "program": "dft", "known_error": "In our tests on 11 semiconductors with no atom heavier than tellurium, r²SCAN's split-off energies were typically 5% under the measured ones (in Carrier and Wei, arXiv:cond-mat/0403409), while its gaps are usually too narrow, and its spin splittings have had only one test against measurement (Sakano et al., arXiv:1205.3005)."}, "notes": ["The bands, and so the gap, were made self-consistent with spin–orbit coupling, with no atom moved.", "The crystal has an inversion, which with time reversal keeps every level twofold, so no band's spins are split.", "Coordinates of k are in the reciprocal axes of the conventional cell."], "caution": "The crystal's structure or ground state is in some doubt; see the notes after the results.", "values": {"r²SCAN_gap_without_the_coupling_eV": 0.69, "r²SCAN_gap_with_the_coupling_eV": 0.68, "valence_top_at": "Γ", "conduction_bottom_at": "zone-boundary point k = (0.5, −0.5, 0)", "valence_spin_splitting_meV": 0, "valence_spin_splitting_coefficient_α_eV_Å": 0, "conduction_spin_splitting_meV": 0, "conduction_spin_splitting_coefficient_α_eV_Å": 0}, "structure": {"cell": {"a": 7.294, "b": 9.621, "c": 11.849, "alpha": 100.77, "beta": 100.16, "gamma": 103.02}, "sites": [["Ag", "2i", 0.1924, 0.2875, 0.0147], ["As", "2i", 0.0286, 0.8417, 0.8521], ["As", "2i", 0.0717, 0.4476, 0.7337], ["As", "2i", 0.1133, 0.6505, 0.1314], ["As", "2i", 0.1239, 0.235, 0.359], ["As", "2i", 0.1713, 0.8244, 0.5684], ["As", "2i", 0.1852, 0.0826, 0.6442], ["As", "2i", 0.1758, 0.5001, 0.4099], ["As", "2i", 0.255, 0.6874, 0.8602], ["As", "2i", 0.2657, 0.0859, 0.8553], ["As", "2i", 0.2637, 0.8866, 0.2731], ["As", "2i", 0.388, 0.5484, 0.1298], ["As", "2i", 0.4248, 0.7699, 0.7145], ["As", "2i", 0.4348, 0.997, 0.1397], ["As", "2i", 0.4741, 0.5656, 0.3386], ["As", "2i", 0.4869, 0.1705, 0.5864]], "relaxed_in": "r²SCAN+rVV10", "starting_structure": "a guess, made by putting other elements into another crystal's structure, and relaxing or resizing it with learned potentials"}, "ground_state": {"method": "r²SCAN+rVV10", "program": "dft", "energy_above_hull_meV_per_atom": 24, "magnetic_order": "none"}, "notes_on_the_results": {"notes": ["Without the coupling, neither edge is a threefold level that lies clear of the other bands, so no split-off energy is given.", "The remaining notes are on the crystal's structure and ground state.", "At its size, the gap in r²SCAN+rVV10 is typically 20 to 40% too narrow, by our tests, and can be under half the real one."]}, "run_times": {"this_property": ["r²SCAN single point, 2 runs (32 atoms): 20 s (60 k-points) and 26 s (18 k-points) on 16 vCPUs.", "r²SCAN single point with band energies, 2 runs (32 atoms, 40 k-points): 51 s (bands at 113 k-points) and 51 s (bands at 30 k-points) on 16 vCPUs.", "r²SCAN+SOC single point with band energies (32 atoms, 24 k-points, with a search for the band edges over many further k-points): 2.6 min on 16 vCPUs (Intel Xeon).", "Together these used 81 vCPU-minutes."]}}